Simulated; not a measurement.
{"formula": "Nb2Mn4Al3C3", "space_group": "C2/c", "property": "altermagnetism and spin splitting", "method": {"name": "r²SCAN", "program": "dft", "known_error": "Its classing of a given order agreed with a second analysis for all 137 antiferromagnets in our tests, so it is as sure as the calculated order and structure."}, "notes": ["The remaining notes are on the crystal's structure and ground state.", "A non-collinear magnetic order, of which none was calculated, may be lower.", "r²SCAN can give a metal moments that are too large, or that the real one lacks, and can choose the wrong order."], "values": {"is_altermagnet": false, "largest_spin_moment_within_a_sphere_μB": 2.19, "best_other_order_less_best_altermagnet_meV_per_magnetic_atom": -19}, "structure": {"cell": {"a": 8.935, "b": 5.15, "c": 12.868, "beta": 103.29}, "sites": [["Nb", "8f", 0.0462, 0.0875, 0.8905], ["Mn", "8f", 0.11, 0.4105, 0.0787], ["Mn", "8f", 0.2243, 0.4127, 0.4207], ["Al", "4e", 0, 0.4332, 0.25], ["Al", "8f", 0.2402, 0.1529, 0.2496], ["C", "4c", 0.25, 0.25, 0], ["C", "8f", 0.0829, 0.2493, 0.5002]], "relaxed_in": "r²SCAN", "starting_structure": "a calculated one from the Open Quantum Materials Database"}, "ground_state": {"method": "r²SCAN", "program": "dft", "energy_above_hull_meV_per_atom": 52, "magnetic_order": "antiferromagnetic"}, "notes_on_the_results": {"notes": ["In the calculated order, spins are parallel out to 2.60 Å, and opposed in all of the Mn1–Mn2 pairs at 2.64 Å and in all of the Mn1–Mn1 pairs at 2.64 Å. An element's sites are numbered as they come in the structure. The real crystal's pattern can be another.", "It isn't an altermagnet, since a translation takes one spin's atoms to the other's, which makes the two spins' bands the same at every k-point. Of the orders that were searched, the best altermagnet lies 19 meV per Mn higher. That compares the best order of each sort on the structure and k-points of the search's rougher runs, and so leaves out what each gains by relaxing."]}}